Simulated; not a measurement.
{"formula": "BaSnGe", "space_group": "P3m1", "property": "Mössbauer parameters", "of": {"nucleus": "119Sn"}, "method": {"name": "r²SCAN", "program": "dft", "known_error": "In our tests its isomer shifts missed 27 measured ones by 0.12 mm/s on average, and its splittings were typically a quarter off, and too large for tin(II)."}, "notes": ["The parameters are for atoms at rest. Velocities are for the γ ray of 23.87 keV. The splitting has the sign of eQVzz, for the excited level's tabulated quadrupole moment Q of −132 mb (Stone, IAEA, INDC(NDS)-0833, 2021).", "The isomer shift is against CaSnO₃ or SnO₂, from the density at the nucleus by a straight line that is fitted to the measured shifts of 27 sites. How well it ranks similar crystals hasn't been tested.", "Spin–orbit coupling is left out, which can move the gradients at and beside Sn. In our tests it moved some heavy elements' by next to nothing, and Bi's in Bi₂Se₃ by over half."], "caution": "The crystal's structure or ground state is in some doubt; see the notes after the results.", "structure": {"cell": {"a": 4.467, "c": 5.551}, "sites": [["Ba", "1a", 0, 0, 0], ["Sn", "1b", "1/3", "2/3", 0.4406], ["Ge", "1c", "2/3", "1/3", 0.6339]], "relaxed_in": "r²SCAN", "starting_structure": "a calculated one from the Alexandria database"}, "values": {"sites": {"Sn": {"isomer_shift_mm_per_s": 2.15, "quadrupole_splitting_mm_per_s": 1.05, "Vzz_1e21_V_per_m2": -12.7, "asymmetry": 0, "Vzz_axis": "along c"}}}, "ground_state": {"method": "r²SCAN", "program": "dft", "energy_above_hull_meV_per_atom": 11, "magnetic_order": "none"}, "notes_on_the_results": {"notes": ["By Löwdin's projections, Sn's valence shell holds 1.39 s and 2.62 p electrons, of which the p orbital along the axis of Vzz holds 1.01 electrons, and the two across it 0.81 each on average. These counts move charge from anions to cations, so they compare only between sites with like neighbours, and to about 0.03 electron. In our tests such counts followed large changes of a gradient, but not always those of about 10%. In a few test crystals an s electron was worth about +3.6 mm/s of shift, and a p electron −0.4.", "The remaining notes are on the crystal's structure and ground state.", "In r²SCAN, a gap as narrow as this crystal's is often half the real one, or less."]}, "run_times": {"this_property": ["r²SCAN single point with electric field gradients (3 atoms, 525 k-points): 8 s on 4 vCPUs (AMD EPYC).", "r²SCAN single point (3 atoms, 525 k-points): 13 s on 4 vCPUs (AMD EPYC).", "Together these used 84 vCPU-seconds."]}}